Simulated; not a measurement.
{"subject": "A step of wet etching: the Si–Si bond of SiHF₂–SiH₃, attacked in water by H₂SO₅, as an oxidant, with 3 further water molecules", "context": "The cluster is a free molecule that stands for one site of silicon, with no lattice to hold it. The etchant is met in sulfuric acid with H₂O₂. Clusters and etchants are crossed systematically, so this needn't be a workable etch, and one step's rate isn't a film's etch rate.", "cluster_smiles": "F[SiH:1](F)[SiH3:2]", "etchant_smiles": "[OH:3][O:4]S(O)(=O)=O", "numbered_atoms": "1 is the centre, 2 leaves it, and 3 or an atom like it attacks, and parts from 4. Protons on N, O, S and halogens are free to move, so the names are of the starting forms.", "total_charge": 0, "method": {"search": "A learned potential (OrbMol-v2), with a correction for the solvent that we fitted to DFT, searched at random for the complexes, intermediates and saddles, with protons passing directly or by way of the other molecules. It kept only paths on which the named etchant breaks the named bond, though a water may bind the centre too, and which leave the cluster's other bonds whole. So an attack by another of the molecules, on another bond or on a capping group may be faster. Most of that search ran on a quicker network that we taught to copy the potential, which then refined the lowest. All structures are closed shells, so no path by way of radicals, or of the solid's own electrons and holes, was searched.", "structures_and_vibrations": "B3LYP-D4 in PySCF, in a C-PCM continuum of water with SMD's radii (but at least 2 Å for metals), then converged the lowest candidates, followed each saddle downhill to both its ends by relaxations in short steps, and gave the vibrations, by differences of its forces. Its basis is def2-SVP on H to F, and def2-TZVP on heavier atoms without the main groups' f functions, with diffuse functions on N, chalcogens and halogens. Every structure, vibration and energy here is from DFT or beyond. ", "energies": "Final energies are single points by PySCF, in the def2-TZVPD basis with density fitting, in SMD's continuum of water at 25 °C, with SMD18's radii for Br and I and at least 2 Å for each metal. Elements past Kr have def2's scalar-relativistic core potentials, and there is no other relativity, no spin–orbit coupling and no counterpoise correction. The second continuum is C-PCM, with 1.2 times the van der Waals radii (1.32 Å for H, and at least 2.4 Å for metals) and no surface tensions. The values in a vacuum are on the same structures. There most ions with two or more negative charges don't bind their last electrons, which only the basis holds in. CCSD(T) is a composite estimate of its basis limit in a vacuum, with ωB97M-V's solvation energy added: Hartree–Fock in quadruple zeta, MP2's correlation extrapolated from triple and quadruple zeta (both by PySCF), and Psi4's DLPNO-CCSD(T) less its local MP2 in triple zeta, with its normal cut-offs, but for a tight one on pairs and looser ones on triples. The bases are jun-cc-pV(n+d)Z for H, B to F and Al to Cl, cc-pwCVnZ for the d block, and aug-cc-pwCVnZ less its highest diffuse shell for the heavier p block, with core potentials from Cu on. The d block's outer cores and the heavier p block's d shells are correlated, and other cores are frozen. On 14 small reactions of ours, the local approximation was 0.014 eV (0.6% of their mean size) from canonical CCSD(T) on average, and at most 0.04 eV (3%), and bound every complex a little too weakly.", "charges_and_bond_orders": "Charges, Wiberg's bond orders (both in intrinsic atomic orbitals) and frontier levels are ωB97M-V's in SMD. Atoms are numbered by their lines in that point's own structure, and angles are in degrees.", "free_energies": "A free energy adds to each method's energy the zero-point and thermal terms of a rigid rotor and harmonic oscillator, with Grimme's free-rotor entropy for soft modes, at 1 mol/L. Each state is the lowest arrangement that was found for it, with no symmetry number or entropy of conformers, so values are for one bond. Changes of conformer and of hydrogen bonds, the moves of protons away from an intermediate's centre or within the reactants' and products' complexes, and a metal's uptake of water are all taken to be fast.", "barriers_and_rates": "The barrier is the largest rise in free energy along the path, from the separate reactants, their complex, or any intermediate that is reached before that rise's top. B3LYP-D4, with estimated thermal terms, judges which minima off the path are so reached. But where such a minimum seemed deep enough to raise the barrier, and its way in lay within about 30 kJ/mol of that top, ωB97M-V at 25 °C settles it for all methods. Every method's barrier is along the path that is lowest by ωB97M-V, which needn't be its own lowest. Rates are Eyring's, with no tunnelling or recrossing. The continuum is that of pure water at 25 °C at every temperature, which is a rough stand-in for a hot or concentrated bath, and its own entropy is counted in the energy. Bringing molecules together costs a gas's entropy here, so a barrier from the separate reactants probably grows too fast with temperature, by roughly 15 kJ/mol in 100 K, and these rates give no reliable activation energy."}, "known_errors": "These calculations missed their check against measurements, in every method. On 31 measured rates of molecules in water, ωB97M-V's barriers are 13 kJ/mol (17%) off on average, which is over a hundredfold in rate. It orders 49 of 53 clearly different pairs of molecules' rates rightly, but its differences are about as far off as the measured ones are large. Against 19 etch rates of Si, Ge and their compounds, each taken as one site's barrier, it's 27 kJ/mol (30%) off, and orders only 16 of 21 clear pairs rightly, so it doesn't predict selectivities. Its 22 activation energies are 30 kJ/mol (51%) too low on average. No molecule tested an oxidation, fluoride's attack on Si, or any bond of Si or Ge but Si–O, and nothing tested HfO₂, ZrO₂, a low-k film or any III–V compound but AlN. For Si–Si and Si–H bonds, ωB97M-V's barriers are 4 kJ/mol (5%) off on average against five etch rates of silicon, in baths with no oxidant. In our oxidations by peroxides, ωB97M-V is on average 14 kJ/mol (about 12% of the barrier) above CCSD(T) at 100 highest saddles whose O–O is over 1.7 Å, by up to 49, but on average level with it at 292 shorter ones. So a barrier with a long O–O is probably too high, and its choice between two mechanisms with unlike O–O lengths is unreliable. The products' complex is the lowest oxidised form that was found, which may lie further steps beyond the last saddle. In our own tests, three new searches in place of the one, with an earlier and less thorough way of following them up, moved 102 barriers by 4 kJ/mol (6%) on average, 13 of them by over 10, and by at most 26. Converging and vibrating the structures again in a triple-zeta basis on every atom moved 21 smaller cases' barriers by 1.2 kJ/mol (1.4%) on average, and by at most 4. The forces leave out the grid's response. Adding it, on a finer grid, moved 34 structures' free energies by 0.3 kJ/mol on average (0.4% of a typical barrier), and by at most 3.", "separate_reactants": {"about": "The zero of every level is the cluster alone at 1 mol/L, and the etchant together with its waters at 1 mol/L, each in the continuum. That leaves out the coming together of HSO₅⁻ and H₃O⁺ from a dilute bath, whose free energy is +20 kJ/mol by ωB97M-V at 1 mol/L, from three waters round each.", "cluster": {"centre": "Si2", "centre's_charge": 1.35, "centre's_neighbours": [{"atoms": "Si2–Si4", "group": "SiH₃, which leaves", "length_ang": 2.346, "bond_order": 0.95, "charge": 0.35}, {"atoms": "Si2–F1", "group": "F", "length_ang": 1.621, "bond_order": 0.63, "charge": -0.59, "hydrogen_bonds_accepted": 0, "angle_from_the_leaving_atom": 110}, {"atoms": "Si2–F3", "group": "F", "length_ang": 1.621, "bond_order": 0.63, "charge": -0.59, "hydrogen_bonds_accepted": 0, "angle_from_the_leaving_atom": 109}, {"atoms": "Si2–H5", "group": "H", "length_ang": 1.476, "bond_order": 0.89, "charge": -0.18, "angle_from_the_leaving_atom": 119}], "highest_filled_eV": -10.514, "lowest_empty_eV": 1.002}, "etchant_with_its_waters": {"molecules": "HSO₅⁻ + H₃O⁺ + 2 H₂O", "highest_filled_eV": -10.793}}, "mechanism": "oxidation in several steps", "lowest_path_found": [{"point": "the reactants' complex", "molecules": "HSO₅⁻ + Si₂H₄F₂ + H₃O⁺ + 2 H₂O", "free_energy_at_25_C_kJ_per_mol": {"ωB97M-V": 25.1, "PBE0-D3(BJ)": 26.6, "r²SCAN-D4": 26.5, "LC-ωPBE-D3(BJ)": 25.2, "ωB97M-V in C-PCM": 31.2}, "energy_without_thermal_terms_by_ωB97M-V_kJ_per_mol": -26.0, "centre": "Si2", "centre's_charge": 1.32, "centre's_neighbours": [{"atoms": "Si2–Si4", "group": "SiH₃, which leaves", "length_ang": 2.349, "bond_order": 0.95, "charge": 0.36}, {"atoms": "Si2–F1", "group": "F", "length_ang": 1.631, "bond_order": 0.61, "charge": -0.57, "hydrogen_bonds_accepted": 1, "angle_from_the_leaving_atom": 111}, {"atoms": "Si2–F3", "group": "F", "length_ang": 1.626, "bond_order": 0.62, "charge": -0.59, "hydrogen_bonds_accepted": 0, "angle_from_the_leaving_atom": 109}, {"atoms": "Si2–H14", "group": "H", "length_ang": 1.472, "bond_order": 0.89, "charge": -0.18, "angle_from_the_leaving_atom": 121}]}, {"point": "saddle 1", "what": "Between the two ends of its descents, Si2–O5 forms and H22 moves from O5 to O12.", "unstable_mode_per_cm": "303i", "that_mode_mostly_changes": ["O5–H22", "O12–H22"], "free_energy_at_25_C_kJ_per_mol": {"ωB97M-V": 46.0, "PBE0-D3(BJ)": 43.2, "r²SCAN-D4": 35.2, "LC-ωPBE-D3(BJ)": 43.2, "ωB97M-V in C-PCM": 61.8}, "energy_without_thermal_terms_by_ωB97M-V_kJ_per_mol": -1.2, "note": "By ωB97M-V, with the thermal terms, it lies under a neighbouring minimum, and so is no barrier from that side.", "centre": "Si2", "centre's_charge": 1.32, "centre's_neighbours": [{"atoms": "Si2–Si4", "group": "SiH₃, which leaves", "length_ang": 2.361, "bond_order": 0.9, "charge": 0.31}, {"atoms": "Si2–F1", "group": "F", "length_ang": 1.697, "bond_order": 0.5, "charge": -0.65, "hydrogen_bonds_accepted": 0, "angle_from_the_leaving_atom": 93}, {"atoms": "Si2–F3", "group": "F", "length_ang": 1.646, "bond_order": 0.59, "charge": -0.6, "hydrogen_bonds_accepted": 0, "angle_from_the_leaving_atom": 119}, {"atoms": "Si2–O5", "group": "O(O)", "length_ang": 1.961, "bond_order": 0.37, "charge": -0.45, "hydrogen_bonds_accepted": 1, "angle_from_the_leaving_atom": 84}, {"atoms": "Si2–H14", "group": "H", "length_ang": 1.472, "bond_order": 0.87, "charge": -0.21, "angle_from_the_leaving_atom": 127}], "other_changing_bonds": [{"atoms": "O5–H22", "length_ang": 1.271, "bond_order": 0.36}, {"atoms": "O12–H22", "length_ang": 1.154, "bond_order": 0.47}]}, {"point": "intermediate 1", "what": "an adduct", "molecules": "Si₂H₄SO₅F₂²⁻ + 2 H₃O⁺ + H₂O", "free_energy_at_25_C_kJ_per_mol": {"ωB97M-V": 48.6, "PBE0-D3(BJ)": 45.3, "r²SCAN-D4": 39.0, "LC-ωPBE-D3(BJ)": 45.4, "ωB97M-V in C-PCM": 68.3}, "energy_without_thermal_terms_by_ωB97M-V_kJ_per_mol": -2.0, "centre": "Si2", "centre's_charge": 1.32, "centre's_neighbours": [{"atoms": "Si2–Si4", "group": "SiH₃, which leaves", "length_ang": 2.365, "bond_order": 0.9, "charge": 0.3}, {"atoms": "Si2–F1", "group": "F", "length_ang": 1.701, "bond_order": 0.5, "charge": -0.65, "hydrogen_bonds_accepted": 0, "angle_from_the_leaving_atom": 95}, {"atoms": "Si2–F3", "group": "F", "length_ang": 1.65, "bond_order": 0.59, "charge": -0.61, "hydrogen_bonds_accepted": 0, "angle_from_the_leaving_atom": 119}, {"atoms": "Si2–O5", "group": "O(O)", "length_ang": 1.934, "bond_order": 0.39, "charge": -0.47, "hydrogen_bonds_accepted": 1, "angle_from_the_leaving_atom": 82}, {"atoms": "Si2–H14", "group": "H", "length_ang": 1.474, "bond_order": 0.87, "charge": -0.21, "angle_from_the_leaving_atom": 126}]}, {"point": "saddle 2", "what": "Between the two ends of its descents, Si4–O5 forms, Si2–Si4 breaks, O5–O6 breaks and H18 moves from O11 to O8.", "unstable_mode_per_cm": "401i", "that_mode_mostly_changes": ["O5–O6", "Si4–O5"], "free_energy_at_25_C_kJ_per_mol": {"ωB97M-V": 69.9, "PBE0-D3(BJ)": 58.6, "r²SCAN-D4": 35.9, "LC-ωPBE-D3(BJ)": 83.5, "ωB97M-V in C-PCM": 89.1}, "energy_without_thermal_terms_by_ωB97M-V_kJ_per_mol": 13.3, "centre": "Si2", "centre's_charge": 1.39, "centre's_neighbours": [{"atoms": "Si2–Si4", "group": "SiH₃, which leaves", "length_ang": 2.416, "bond_order": 0.75, "charge": 0.33}, {"atoms": "Si2–F1", "group": "F", "length_ang": 1.678, "bond_order": 0.54, "charge": -0.58, "hydrogen_bonds_accepted": 1, "angle_from_the_leaving_atom": 118}, {"atoms": "Si2–F3", "group": "F", "length_ang": 1.699, "bond_order": 0.49, "charge": -0.64, "hydrogen_bonds_accepted": 0, "angle_from_the_leaving_atom": 88}, {"atoms": "Si2–O5", "group": "O(O)", "length_ang": 1.743, "bond_order": 0.59, "charge": -0.56, "hydrogen_bonds_accepted": 0, "angle_from_the_leaving_atom": 75}, {"atoms": "Si2–H14", "group": "H", "length_ang": 1.476, "bond_order": 0.86, "charge": -0.21, "angle_from_the_leaving_atom": 132}], "other_changing_bonds": [{"atoms": "Si4–O5", "length_ang": 2.6, "bond_order": 0.14}, {"atoms": "O5–O6", "length_ang": 1.612, "bond_order": 0.76}, {"atoms": "O8–H18", "length_ang": 1.504, "bond_order": 0.19}, {"atoms": "O11–H18", "length_ang": 1.035, "bond_order": 0.62}]}, {"point": "the products' complex", "molecules": "Si₂H₄OF₂ + HSO₄⁻ + H₃O⁺ + 2 H₂O", "free_energy_at_25_C_kJ_per_mol": {"ωB97M-V": -530.7, "PBE0-D3(BJ)": -505.5, "r²SCAN-D4": -514.8, "LC-ωPBE-D3(BJ)": -524.1, "ωB97M-V in C-PCM": -526.9}, "energy_without_thermal_terms_by_ωB97M-V_kJ_per_mol": -586.8, "centre": "Si2", "centre's_charge": 1.8, "centre's_neighbours": [{"atoms": "Si2–Si4", "group": "SiH₃(O), which leaves", "length_ang": 3.153, "bond_order": 0, "charge": 1.04}, {"atoms": "Si2–F1", "group": "F", "length_ang": 1.61, "bond_order": 0.63, "charge": -0.59, "hydrogen_bonds_accepted": 0}, {"atoms": "Si2–F3", "group": "F", "length_ang": 1.609, "bond_order": 0.62, "charge": -0.57, "hydrogen_bonds_accepted": 1}, {"atoms": "Si2–O5", "group": "O(Si)", "length_ang": 1.598, "bond_order": 0.79, "charge": -1.01, "hydrogen_bonds_accepted": 0}, {"atoms": "Si2–H14", "group": "H", "length_ang": 1.454, "bond_order": 0.85, "charge": -0.2}]}], "barrier": {"at_25_C_kJ_per_mol": {"ωB97M-V": 69.9, "PBE0-D3(BJ)": 58.6, "r²SCAN-D4": 39.0, "LC-ωPBE-D3(BJ)": 83.5, "ωB97M-V in C-PCM": 89.1}, "range_over_the_methods_kJ_per_mol": 50.1, "that_range_as_percent_of_ωB97M-V's_barrier": 72, "by_ωB97M-V_it_runs": "from the separate reactants to saddle 2", "its_parts_by_ωB97M-V_kJ_per_mol": {"energy_in_a_vacuum": 83.9, "the_continuum": -70.6, "zero_point_energy": 3.3, "thermal_enthalpy": -0.8, "minus_T_times_entropy": 54.0}, "the_same_rise_by_the_structures'_B3LYP-D4_kJ_per_mol": 55.9}, "rates": [{"celsius": 25, "barrier_by_ωB97M-V_kJ_per_mol": 69.9, "log10_of_the_rate_per_second_with_1_mol_per_L_of_etchant_with_its_parts_together": {"ωB97M-V": 0.6, "PBE0-D3(BJ)": 2.5, "r²SCAN-D4": 6.0, "LC-ωPBE-D3(BJ)": -1.8, "ωB97M-V in C-PCM": -2.8}}, {"celsius": 80, "barrier_by_ωB97M-V_kJ_per_mol": 80.3, "log10_of_the_rate_per_second_with_1_mol_per_L_of_etchant_with_its_parts_together": {"ωB97M-V": 1.0, "PBE0-D3(BJ)": 2.7, "r²SCAN-D4": 5.7, "LC-ωPBE-D3(BJ)": -1.0, "ωB97M-V in C-PCM": -1.9}}, {"celsius": 130, "barrier_by_ωB97M-V_kJ_per_mol": 89.8, "log10_of_the_rate_per_second_with_1_mol_per_L_of_etchant_with_its_parts_together": {"ωB97M-V": 1.3, "PBE0-D3(BJ)": 2.7, "r²SCAN-D4": 5.5, "LC-ωPBE-D3(BJ)": -0.5, "ωB97M-V in C-PCM": -1.2}}], "net_reaction": {"about": "That bond's reaction with the neutral reagent, between separate molecules in the continuum with no explicit water, each at 1 mol/L but for water, which is pure. The path's own products may differ from these, as by taking up water. Against eight measured equilibria, ωB97M-V's net reactions are 28 kJ/mol (109%) too favourable for the four in which HF replaces a borate's OH, and 6 (47%) off on average for the rest.", "smiles": "F[SiH](F)[SiH3] + O=S(=O)(O)OO >> F[SiH](F)O[SiH3] + O=S(=O)(O)O", "free_energy_at_25_C_kJ_per_mol": {"ωB97M-V": -574.3, "PBE0-D3(BJ)": -548.7, "r²SCAN-D4": -556.8, "LC-ωPBE-D3(BJ)": -566.1, "CCSD(T)": -583.8, "ωB97M-V in C-PCM": -575.9}, "energy_without_thermal_terms_by_ωB97M-V_kJ_per_mol": -579.2}, "other_saddles_or_held_points": {"about": "These are the structures' own B3LYP-D4 energies, with no thermal terms, above the reactants' complex. None is on the paths above.", "list": [{"between": ["the reactants' complex", "the products' complex"], "is_a_saddle": true, "energy_kJ_per_mol": 58.6, "changing_bonds_ang": ["Si–Si 2.44", "Si–O 1.77", "Si–O 2.63", "O–O 1.66", "O–H 1.41", "O–H 1.07"]}]}, "starts_in_the_search": 9016, "series": ["Si–SiH₃, with H or F on the centre, in which what changes is the number of F groups on the centre", "SiHF₂–SiH₃ with each etchant"], "structures_ang": {"the separate cluster": ["F 0.744 1.172 1.769", "Si -0.167 1.025 0.436", "F 0.447 2.118 -0.592", "Si 0.087 -1.126 -0.465", "H -1.520 1.492 0.795", "H -0.664 -1.192 -1.743", "H 1.530 -1.375 -0.700", "H -0.457 -2.113 0.500"], "the reactants' complex": ["F -0.971 -0.726 -1.921", "Si -2.003 -0.958 -0.680", "F -2.993 -2.106 -1.268", "Si -3.266 0.975 -0.255", "O -0.253 0.797 1.940", "O -0.289 0.956 0.513", "S 0.650 2.256 0.033", "O 0.411 2.193 -1.389", "O 2.012 1.901 0.442", "O 0.130 3.411 0.725", "O 1.820 -1.365 -2.095", "O 1.177 -1.523 2.002", "O 2.741 -0.596 0.140", "H -1.245 -1.615 0.399", "H -3.243 1.256 1.200", "H -4.666 0.730 -0.686", "H -2.705 2.113 -1.018", "H 0.281 -0.039 2.032", "H 2.238 -0.902 -2.839", "H 0.876 -1.126 -2.138", "H 2.379 -0.910 -0.782", "H 0.606 -2.263 1.735", "H 1.599 -1.801 2.833", "H 2.182 -1.043 0.858", "H 2.533 0.387 0.219"], "saddle 1": ["F 1.861 -3.627 1.389", "Si 0.926 -2.218 1.245", "F -0.485 -2.993 1.589", "Si 1.524 -1.891 -1.015", "O -0.105 -0.570 0.989", "O -0.632 -0.023 2.229", "S -0.043 1.512 2.435", "O -0.733 1.871 3.650", "O -0.507 2.254 1.251", "O 1.395 1.409 2.504", "O -1.154 1.027 -2.498", "O -2.046 -0.446 -0.458", "O 0.635 2.105 -1.008", "H 1.518 -1.553 2.418", "H 2.830 -1.177 -1.049", "H 1.704 -3.205 -1.689", "H 0.550 -1.095 -1.804", "H -0.797 0.468 -3.209", "H 0.865 3.004 -1.308", "H -1.799 0.116 -1.249", "H -1.769 1.647 -2.925", "H -1.123 -0.518 0.230", "H -2.758 0.020 0.015", "H -0.056 1.711 -1.657", "H 0.200 2.172 -0.073"], "intermediate 1": ["F 2.978 -2.504 1.613", "Si 1.786 -1.310 1.404", "F 2.820 -0.090 1.807", "Si 1.434 -1.784 -0.886", "O 0.418 0.016 1.071", "O -0.172 0.560 2.284", "S -1.794 0.245 2.278", "O -2.171 0.892 3.513", "O -1.952 -1.189 2.217", "O -2.309 0.927 1.079", "O -0.487 1.420 -2.489", "O -2.275 0.008 -1.280", "O 0.739 2.052 -0.249", "H 0.960 -1.776 2.533", "H 0.100 -2.424 -1.060", "H 1.451 -0.561 -1.731", "H 2.464 -2.718 -1.416", "H 0.086 0.907 -3.086", "H 1.686 2.235 -0.387", "H -1.568 0.537 -1.798", "H -0.862 2.140 -3.026", "H -2.017 -0.933 -1.289", "H -2.274 0.337 -0.298", "H 0.635 1.129 0.343", "H 0.324 1.882 -1.151"], "saddle 2": ["F -0.346 0.711 2.526", "Si 0.904 1.538 1.770", "F 1.904 1.349 3.130", "Si 2.528 0.263 0.518", "O 0.228 1.424 0.168", "O -1.117 2.283 -0.060", "S -2.059 1.572 -1.123", "O -1.213 1.156 -2.252", "O -2.683 0.411 -0.472", "O -3.005 2.611 -1.461", "O 0.107 -1.001 -2.444", "O -0.040 -2.536 -0.354", "O -1.625 -1.175 1.202", "H 0.713 2.991 1.954", "H 2.419 0.154 -0.957", "H 2.494 -1.119 1.077", "H 3.864 0.846 0.827", "H -0.438 -0.132 -2.308", "H -0.970 -1.742 0.673", "H 1.043 -0.753 -2.563", "H 0.050 -1.594 -1.613", "H 0.840 -2.729 0.017", "H -0.421 -3.401 -0.587", "H -2.066 -0.544 0.522", "H -1.109 -0.582 1.808"], "the products' complex": ["F 1.733 1.357 3.103", "Si 0.732 0.753 1.995", "F 0.534 1.999 0.996", "Si -2.025 -0.491 2.882", "O -0.627 0.396 2.754", "O -0.948 -0.458 -0.044", "S -1.869 0.194 -1.008", "O -1.008 0.405 -2.332", "O -2.283 1.502 -0.537", "O -2.944 -0.678 -1.434", "O 1.258 1.664 -1.781", "O 2.623 -0.692 -1.501", "O 0.792 -2.179 -0.737", "H 1.430 -0.335 1.329", "H -3.091 0.123 2.065", "H -1.777 -1.890 2.474", "H -2.406 -0.449 4.313", "H 0.033 -1.537 -0.478", "H -0.172 0.932 -2.143", "H 1.191 2.121 -0.923", "H 1.548 2.334 -2.420", "H 2.208 0.196 -1.646", "H 3.000 -0.952 -2.357", "H 1.598 -1.572 -1.105", "H 0.471 -2.743 -1.464"]}, "run_times": ["search by a learned potential (OrbMol-v2) plus a model of solvation (25 atoms): 745 s on 32 vCPUs (AMD EPYC).", "convergence of saddles, with the descents to their ends, by B3LYP-D4 in C-PCM water, in PySCF, 3 runs (25 atoms): 871 to 1,398 s each on 8 vCPUs (AMD EPYC, Intel Xeon).", "relaxation of the lowest candidates by B3LYP-D4 in C-PCM water, in PySCF, 4 runs (17 to 25 atoms): 199 to 688 s each on 8 vCPUs (AMD EPYC, Intel Xeon).", "vibrations by B3LYP-D4 in C-PCM water, in PySCF, 6 runs (17 to 25 atoms): 281 to 1,538 s each on 16 vCPUs (AMD EPYC, Intel Xeon).", "def2-TZVPD single points in PySCF, in four functionals in SMD water, and in ωB97M-V also in C-PCM and a vacuum, 6 runs (25 atoms): 538 to 1,270 s each on 8 vCPUs (AMD EPYC, Intel Xeon).", "search by a learned potential (OrbMol-v2) plus a model of solvation, 4 runs (7 to 9 atoms): 15 to 193 s each on 4 vCPUs (AMD EPYC).", "relaxation of the lowest candidates by B3LYP-D4 in C-PCM water, in PySCF, 4 runs (7 to 9 atoms): 29 to 114 s each on 4 vCPUs (AMD EPYC, Intel Xeon).", "vibrations by B3LYP-D4 in C-PCM water, in PySCF, 4 runs (7 to 9 atoms): 63 to 151 s each on 4 vCPUs (AMD EPYC, Intel Xeon).", "search by a learned potential (OrbMol-v2) plus a model of solvation (17 atoms): 750 s on 16 vCPUs (AMD EPYC).", "def2-TZVPD single points in PySCF, in four functionals in SMD water, and in ωB97M-V also in C-PCM and a vacuum, 5 runs (7 to 17 atoms): 66 to 347 s each on 4 vCPUs (AMD EPYC, Intel Xeon)."]}